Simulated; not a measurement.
{"formula": "PbWO4", "space_group": "I4_1/a", "property": "an insulator's gap by self-consistent GW, the same whatever the starting functional", "method": {"name": "QSGW, starting from the crystal as relaxed in r²SCAN", "program": "VASP 6.6.1; our DFT code", "as_run": ["QSGW, by VASP on top of our DFT code's G₀W₀, on the structure that r²SCAN relaxed in our DFT code, without spin–orbit coupling or phonons. Starting from HSE06, the levels and orbitals are iterated in both G and the screening."], "by_quantity": ["band gap, least direct gap: QSGW"], "in_general": "Quasiparticle self-consistent GW iterates the levels and orbitals until they reproduce themselves, so it doesn't depend on the starting functional. Its screening lacks the attraction between electrons and holes and is too weak, so its gaps were 0.55 eV wider than measured ones on average over 154 crystals (Großmann and colleagues, 2025). Spin–orbit coupling and phonons, which both narrow gaps, are left out. Our DFT code calculates the first step and VASP the further cycles. Our own scripts extrapolate the first step in plane waves and k-points, add the cycles' change, corrected for their coarse mesh, and interpolate onto denser bands."}, "notes": ["QSGW, by VASP on top of our DFT code's G₀W₀, on the structure that r²SCAN relaxed in our DFT code, without spin–orbit coupling or phonons. Starting from HSE06, the levels and orbitals are iterated in both G and the screening.", "Spin–orbit coupling on Pb and W can narrow the gap by tenths of an eV or more where their p or d states form a band edge, above all a degenerate one."], "structure": {"origin_choice": 2, "cell": {"a": 5.482, "c": 12.029}, "sites": [["Pb", "4a", 0, 0.25, 0.125], ["W", "4b", 0, 0.25, 0.625], ["O", "16f", 0.1412, 0.0182, 0.7073]], "relaxed_in": "r²SCAN", "starting_structure": "a measured one from the Crystallography Open Database"}, "values": {"band_gap_by_QSGW_in_eV": 5.79, "least_direct_gap_by_QSGW_in_eV": 5.91}, "notes_on_the_results": {"notes": ["Band gap by QSGW: 5.79 eV, indirect, from a point near k = (0.33, 0.39, 0) to the zone-boundary point k = (0.5, 0, 0.5). The least direct gap is 5.91 eV, at a point near k = (0.46, 0, 0). Here k is in the reciprocal axes of the conventional cell.", "Between the two edge states HSE06 gives a gap of 4.44 eV, one step of GW from it gives 5.35 and QSGW gives 5.79."], "on_the_method": {"caveats": ["The numerical error is about ±0.12 eV, its largest part from the first step's extrapolations."], "uncertainty_of_the_calculation": {"band gap": "0.12 eV"}}}, "run_times": {"this_calculation": ["Our DFT code, G₀W₀@HSE06 quasiparticle energies with their ground state (12 atoms, 16 k-points, 462 bands, 100 eV screening cutoff): 13 min on 4 vCPUs (Intel Xeon).", "Our DFT code, G₀W₀@HSE06 quasiparticle energies with their ground state (12 atoms, 32 k-points, 462 bands, 100 eV screening cutoff): 3.2 min on 16 vCPUs (Intel Xeon).", "Our DFT code, G₀W₀@r²SCAN quasiparticle energies with their ground state, 3 runs (12 atoms, 4 k-points): from 30 s (462 bands, 100 eV screening cutoff) to 2.8 min (944 bands, 165 eV screening cutoff) on 4 vCPUs (Intel Xeon), summing to 4.5 min.", "Our DFT code, G₀W₀@r²SCAN quasiparticle energies with their ground state (12 atoms, 4 k-points, 1,794 bands, 260 eV screening cutoff): 3.8 min on 16 vCPUs (AMD EPYC).", "Our DFT code, r²SCAN single point with band energies, 2 runs (12 atoms, 75 k-points): 4 s (bands at 2 k-points) and 9 s (bands at 5 k-points) on 4 vCPUs."]}}